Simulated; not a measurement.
{"formula": "Pd3Te2", "space_group": "Cmcm", "property": "dilute substitutional solute", "of": {"solute": "Si"}, "method": {"name": "r²SCAN supercell, relaxed in a fixed cell and corrected for its strain", "program": "dft", "known_error": "In pure non-magnetic metals, plain r²SCAN missed 22 measured heats of solution by 0.13 eV on average and up to 0.5, 32 changes of volume by 0.6 Å³ and up to 3.8, with transition metals' the worst, and 18 bindings with a vacancy by 0.07 eV and up to 0.2, and all three heats at saturation were 0.3 to 0.7 eV too high; no compound was checked."}, "notes": ["One atom of Si took the place of one of Te or Pd in a supercell of 60 atoms that repeats every 11.7 Å, and the atoms were relaxed in the fixed cell. Each of four unlike sites was calculated.", "An element's sites are numbered in the order in which the structure lists them.", "The values leave out spin–orbit coupling.", "The remaining notes are on the crystal's structure and ground state.", "A real form can lie above another if it is made at high pressure or temperature. DFT can also misrank two forms, as r²SCAN puts rutile above anatase, and hcp Co above bcc."], "structure": {"cell": {"a": 3.895, "b": 12.776, "c": 7.969}, "sites": [["Pd", "4c", 0, 0.4666, 0.25], ["Pd", "8f", 0, 0.3371, 0.5684], ["Te", "4a", 0, 0, 0], ["Te", "4c", 0, 0.2587, 0.25]], "relaxed_in": "r²SCAN", "starting_structure": "a calculated one from the Materials Project"}, "values": {"replaces": "Te", "site": ["Te", "4c", 0, 0.2587, 0.25], "heat_of_solution_from_its_element_eV": -1.14, "chemical_potential_of_the_replaced_atom_for_that_heat_from_its_element_eV": -0.46, "heat_of_solution_at_saturation_eV": 0.51, "change_of_volume_Å3_per_solute_atom": -10.1}, "ground_state": {"method": "r²SCAN", "program": "dft", "energy_above_hull_meV_per_atom": 63, "magnetic_order": "none"}, "notes_on_the_results": {"notes": ["Its heat of solution on Te2 is −1.14 eV, counted from Si (space group Fd-3m), so dissolving it gives off heat. That is for the growth of the host that favours the solute most, with a chemical potential, counted from the element at 0 K, of −0.46 eV for Te, in equilibrium with solid Pd₉Te₄ from the Materials Project. The heat would be −0.51 eV on Te1, 0.91 eV on Pd1 and 1.08 eV on Pd2, in the growth that favours each. At saturation the heat on Te2 is 0.51 eV, with chemical potentials, counted from the elements at 0 K, of −1.61 eV for Si and −0.43 eV for Te, in equilibrium with solid PdTe from the Materials Project and solid Pd₃Si from the Materials Project. The higher the heat at saturation, the less dissolves.", "With the Si on Te2, relaxing moves the nearest atoms: 7 Pd by 0.13 to 0.33 Å inwards. The Si ends 0.09 Å off the site, and as nearest neighbours has 7 Pd at 2.40 to 2.56 Å. By the cell's stress and the host's bulk modulus, each atom of Si would shrink the crystal by 10.1 Å³, or 51% of a mean atom's volume. For the fixed cell's strain, 0.02 eV has been taken off its energy there. This state has no moments, and no run started with one on the solute.", "On Te1 the Si would change the volume by −5.8 Å³, and has 8 Pd at 2.47 to 2.53 Å. On Pd1 it would change the volume by +4.4 Å³, ends 0.56 Å off the site, and has 2 Pd at 2.45 Å and 4 Te at 2.82 Å. On Pd2 it would change the volume by +5.7 Å³, ends 0.64 Å off the site, and has 2 Pd at 2.40 to 2.46 Å and 2 Te at 2.68 Å.", "No site between the atoms was calculated. Each cell was relaxed again after the Si had been pushed 0.3 Å off its place, so that no symmetry could hold it. That gained no more than 0.02 eV. A lower form may still have been missed. Zero-point motion and the entropy of vibrations are left out.", "The remaining notes are on the crystal's structure and ground state.", "The crystal lies 63 meV per atom above another structure of this formula, one from OQMD in space group R32."]}, "run_times": {"this_property": ["Choice of a supercell: 2 s on 16 vCPUs (AMD EPYC).", "r²SCAN single point (10 atoms, 750 k-points): 13 s on 16 vCPUs (AMD EPYC).", "r²SCAN single point, 10 runs: from 9 s (10 atoms, 750 k-points) to 5.3 min (60 atoms, 5×5×5 k-mesh) on 16 vCPUs, summing to 24 min.", "r²SCAN relaxation in a fixed cell, 12 runs (60 atoms, 16 k-points): from 39 s (4 steps) to 2.7 min (5 steps) on 16 vCPUs, summing to 16 min.", "Together these used 11 vCPU-hours.", "Its runs, timed or not, include those on the perfect crystal, but not any shared ones behind its elements' energies and its competing phases."]}}